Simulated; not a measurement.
{"formula": "AgGaSe2", "space_group": "I-42d", "property": "relaxed structure and ground state", "method": {"name": "BEEF-vdW", "program": "VASP 6.6.1", "in_general": "The crystal is relaxed with density functional theory in VASP, a plane-wave PAW code, using BEEF-vdW, a nonlocal van der Waals functional that was trained on molecules, solids and surfaces, with spin. DFT starts from a learned potential's guess (PET-MAD or PET-OMat) where that lies near the starting structure, and from the starting structure too where the guess goes far. A few collinear magnetic orders are tried wherever a moment survives, and the relaxation keeps the starting symmetry unless such an order lowers it. All this is at 0 K, for perfectly ordered crystals, without zero-point energy, spin–orbit coupling or a Hubbard U. VASP gives the energies, forces and stresses, and our own optimiser moves the atoms and the cell, with the stress corrected for the finite cutoff."}, "values": {"volume_Å3_per_atom": 26.53, "density_g_per_cm3": 5.25, "formation_energy_eV_per_atom": -0.45, "band_gap_eV": 0.26, "least_direct_gap_eV": 0.26, "magnetic_order": "none"}, "structure": {"cell": {"a": 6.144, "c": 11.247}, "sites": [["Ag", "4a", 0, 0, 0], ["Ga", "4b", 0, 0, 0.5], ["Se", "8d", 0.2825, 0.25, 0.125]], "relaxed_in": "BEEF-vdW", "starting_structure": "a measured one from the Crystallography Open Database", "before_relaxation": {"space_group": "I-42d", "cell": {"a": 5.973, "c": 10.88}, "sites": [["Ag", "4a", 0, 0, 0], ["Ga", "4b", 0, 0, 0.5], ["Se", "8d", 0.27, 0.25, 0.125]]}}, "measured": ["Measured at an unlisted temperature: a = 5.973 Å and c = 10.880 Å (Hahn et al., Zeitschrift für anorganische und allgemeine Chemie, 1953; COD 1509351). The relaxed volume is 9.4% larger. In the measured cell, the relaxed fractional coordinates put every atom within 0.08 Å of its measured place."], "notes_on_the_results": {"notes": ["Relaxed AgGaSe₂: space group I-42d, 8 atoms in the primitive cell, 26.53 Å³ per atom, 5.25 g/cm³", "Neighbours: Ag has 4 Se at 2.71 Å [AgSe₄ tetrahedron, angles 106 to 118°]. Ga has 4 Se at 2.47 Å [GaSe₄ tetrahedron]. Se has 2 Ga at 2.47 Å and 2 Ag at 2.71 Å.", "Formation energy: −0.450 eV per atom, from fcc Ag (space group Fm-3m), α-Ga (space group Cmce) and trigonal Se (space group P3_121).", "Magnetism: no moments survive from a start with parallel spins.", "Band gap (BEEF-vdW): 0.26 eV, direct, at Γ."]}, "run_times": {"this_calculation": ["VASP, BEEF-vdW single point, 3 runs (8 atoms): from 46 s (3×3×3 k-mesh, spin-polarised, light settings) to 74 s (5×5×5 k-mesh) on 16 vCPUs, summing to 2.8 min.", "The learned potential PET-OMat, finite-difference Hessian to precondition DFT's relaxation (8 atoms): 9 s on 4 vCPUs (AMD EPYC).", "VASP, BEEF-vdW relaxation (8 atoms, 75 k-points, 2 steps): 1.8 min on 16 vCPUs (AMD EPYC).", "VASP, BEEF-vdW single point with band energies (8 atoms, 5×5×5 k-mesh, bands at 76 k-points): 93 s on 16 vCPUs (AMD EPYC).", "Together these used 1.7 vCPU-hours."]}}